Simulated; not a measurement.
{"formula": "AuAsO4", "space_group": "Cc", "property": "spin–orbit splittings at the band edges", "method": {"name": "r²SCAN with spin–orbit coupling", "program": "dft", "known_error": "In our tests on 11 semiconductors with no atom heavier than tellurium, r²SCAN's split-off energies were typically 5% under the measured ones (in Carrier and Wei, arXiv:cond-mat/0403409), while its gaps are usually too narrow, and its spin splittings have had only one test against measurement (Sakano et al., arXiv:1205.3005)."}, "notes": ["The bands, and so the gap, were made self-consistent with spin–orbit coupling, with no atom moved.", "Coordinates of k are in the reciprocal axes of the conventional cell.", "The remaining notes are on the crystal's structure and ground state.", "In our tests on compounds of Rh, Ir, Pd, Pt or Au with oxygen or a halogen, the gap in r²SCAN+rVV10 was typically 30 to 50% narrower than HSE06's, which may itself be too wide."], "values": {"r²SCAN_gap_without_the_coupling_eV": 2.22, "r²SCAN_gap_with_the_coupling_eV": 2.14, "valence_top_at": "near k = (0.33, 0, −0.5)", "conduction_bottom_at": "near k = (0.46, 0.04, 0.33)", "valence_spin_splitting_meV": 85, "conduction_spin_splitting_meV": 4}, "structure": {"cell": {"a": 5.704, "b": 10.562, "c": 6.196, "beta": 108.62}, "sites": [["Au", "4a", 0, 0.1359, 0], ["As", "4a", 0.0888, 0.3356, 0.6276], ["O", "4a", 0.1032, 0.186, 0.7331], ["O", "4a", 0.1431, 0.3192, 0.3693], ["O", "4a", 0.3508, 0.0771, 0.1499], ["O", "4a", 0.3635, 0.416, 0.7504]], "relaxed_in": "r²SCAN+rVV10", "starting_structure": "a calculated one from the Alexandria database"}, "ground_state": {"method": "r²SCAN+rVV10", "program": "dft", "energy_above_hull_meV_per_atom": 102, "magnetic_order": "none"}, "notes_on_the_results": {"notes": ["Without the coupling, neither edge is a threefold level that lies clear of the other bands, so no split-off energy is given.", "Spins at the valence edge: the band's two branches lie 85 meV apart, with their spins along [0 1 0]. The edge is a valley away from the k-points at which time reversal makes them meet, so it has no linear coefficient. Of such points the band comes nearest to the edge at the zone-boundary point k = (0.5, 0.5, −0.5), 33 meV lower, near which its branches part by 2αk, with α of 0.31 eV Å roughly along [1 −1 0], 0.22 roughly along [1 0 2], and next to nothing at right angles to both.", "Spins at the conduction edge: the band's two branches lie 4.0 meV apart. The edge is a valley away from the k-points at which time reversal makes them meet, so it has no linear coefficient. Of such points the band comes nearest to the edge at the zone-boundary point k = (0.5, 0.5, −0.5), 23 meV higher, near which its branches part by 2αk, with α of 0.08 eV Å roughly along [3 −1 0] and next to nothing across it.", "The remaining notes are on the crystal's structure and ground state.", "The crystal lies 102 meV per atom above another structure of this formula, one from the Materials Project in space group C2/c."]}, "run_times": {"this_property": ["r²SCAN single point, 2 runs (12 atoms): 20 s (60 k-points) and 54 s (240 k-points) on 4 vCPUs (Intel Xeon).", "r²SCAN single point with band energies (12 atoms, 60 k-points, bands at 95 k-points): 13 s on 16 vCPUs (Intel Xeon).", "r²SCAN single point with band energies, 2 runs (12 atoms, 60 k-points): 22 s (bands at 15 k-points) and 25 s (bands at 19 k-points) on 4 vCPUs (Intel Xeon).", "r²SCAN+SOC single point with band energies (12 atoms, 60 k-points, with a search for the band edges over many further k-points): 62 s on 16 vCPUs (Intel Xeon).", "Together these used 28 vCPU-minutes."]}}